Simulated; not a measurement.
{"formula": "ScIrPdIn", "space_group": "F-43m", "property": "Bader charges", "method": {"name": "r²SCAN, with Bader's analysis of the density", "program": "our DFT code", "known_error": "In our tests on over 100 crystals, our DFT code's and VASP's mean charges of an element differed by 0.01 e in the median, and by about 0.3 e at most, in perchlorates, where our DFT code's match a calculation with all the electrons."}, "notes": ["A Bader charge is not an oxidation state: in a salt it's usually smaller, and in an alloy it also counts how the atoms share the space.", "Our own script averages the atoms' charges, and gives any maximum of the density on a bond between two like atoms of a non-metal or metalloid to those atoms.", "Electrons between the atoms, as in an electride, count as an atom's unless the density has a maximum there.", "The values leave out spin–orbit coupling."], "values": {"mean_charges_e": {"Sc": 1.64, "Ir": -1.49, "Pd": -0.73, "In": 0.58}, "mean_basin_volumes_Å3": {"Sc": 9.9, "Ir": 23.5, "Pd": 18.9, "In": 15.7}}, "structure": {"cell": {"a": 6.479}, "sites": [["Sc", "4a", 0, 0, 0], ["Ir", "4c", 0.25, 0.25, 0.25], ["Pd", "4d", 0.75, 0.75, 0.75], ["In", "4b", 0.5, 0.5, 0.5]], "relaxed_in": "r²SCAN", "starting_structure": "a calculated one from the Alexandria database"}, "ground_state": {"method": "r²SCAN", "program": "our DFT code", "energy_above_hull_meV_per_atom": 51, "magnetic_order": "none"}, "run_times": {"this_property": ["Our DFT code, r²SCAN single point with Bader charges (4 atoms, 15×15×15 k-mesh): 13 s on 4 vCPUs (AMD EPYC)."]}}